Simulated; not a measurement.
{"step": "CCHCHCHCO* → CHCHCHC* + CO*", "face": "Ni(111)", "about": "Part of a network of reactions for the thermal atomic layer deposition of Ni on itself. The slab was cut from the crystal at rev-vdW-DF2's lattice (a = 3.497 Å), and is 6.1 Å thick, with its lowest 50% of atoms held. It's a magnet in rev-vdW-DF2, with up to 0.7 μB on an atom, and the learned potentials that proposed its structures take no spin. In rev-vdW-DF2's tests of this slab with Cl, CO and an adatom, a finer k-mesh than the energies' moved an energy of adsorption by up to 0.01 eV (0.8%), a wider cell (where the site was the same) by 0.007 eV (0.4%), and more held layers by 0.01 eV (0.6%), where the percentages are of those energies' mean size. r²SCAN+rVV10 makes the clean slab a stronger magnet than rev-vdW-DF2 does (0.81 μB an atom against 0.65), and can stand apart on it: counted from CH₄ and H₂, it puts a C atom 0.48 eV higher, against at most 0.13 on the pure metals without spin.", "method": "Plane-wave PAW DFT in our DFT code. rev-vdW-DF2 made the structures and vibrations, from starts that learned potentials proposed, and r²SCAN+rVV10, optB88-vdW and RPBE are single points on those structures. optB88-vdW is close kin to rev-vdW-DF2, so their agreement shows little, and RPBE has no dispersion, so it binds large fragments too weakly. A star marks what is adsorbed. Each fragment is alone in its cell on a clean face, where a film that grows is crowded and rough. Energies are electronic, with no zero-point energy unless they say so. The slab is Ni64, with its lowest 32 atoms held, in a cell of 0.85 nm² by 22.5 Å, with a dipole correction. Its k-mesh is 2×2 shifted for structures and 3×3 shifted for energies, which are extrapolated from a Gaussian smearing of 0.2 eV. Each energy had a search for lower electronic states. rev-vdW-DF2's also tested for a magnet, and the other methods have spin only where it found one. Wavenumbers are with the slab held still, so by the reduced mass the stretch of a bond to one of its atoms is too low, by up to about half where that atom is much the lighter. Reactants and products are each at their lowest found, and apart, from runs that aren't among those timed here. Atoms count as bonded within 1.22 times the sum of their covalent radii plus 0.1 Å, and hollows of different stacking aren't told apart.", "search": "The learned potential PET-MAD began 18 scans and 40 guesses with the bonds half made, and refined the lowest, which it also tried at 24 other places. Another learned potential climbed from 32 copies of the lowest tops. DFT tried 3 of the lowest paths, and a lower one may exist. Moves between sites and conformers are taken to be faster than the step. One calculator jumped between all these structures, which is the likely cause of any warning on its trajectory's energy.", "known_errors": ["Against 15 barriers of small molecules on Ru, Rh, Ir and NiAl, derived from measurements (three are those of functionals that match molecular beams, one of them RPBE), the mean absolute error was 0.41 eV (46% of the mean size) in rev-vdW-DF2, 0.50 (55%) in r²SCAN+rVV10, 0.35 (39%) in optB88-vdW and 0.16 (18%) in RPBE. On average rev-vdW-DF2 put the 7 from the gas 0.56 eV (77%) too low, the 5 splittings on the surface 0.29 eV (31%) too low and the 3 recombinations 0.28 eV (22%) too high. In rev-vdW-DF2, 29 differences between them of over 0.2 eV (0.87 on average) were 58% off, and 86% had the right sign. So rev-vdW-DF2 missed our pass mark (0.2 eV and 25%, with differences under 50% off and 85% right in sign). RPBE met it. Trends between faces are barely tested. No measured case had a halogen, a precursor or a large ligand, or was on Mo or a silicide.", "A random 162 steps were searched again on PET-MAD alone, about three times as hard and from another seed. In rev-vdW-DF2 its top was over 0.1 eV lower (about 14% of a typical barrier) in 24, and that much higher in 11. Only 10 of the lower ones were converged saddles that lead to the products, and those were at most 0.5 eV lower.", "As a test of the program alone, VASP made r²SCAN+rVV10 single points on the same structures for 1099 steps of smaller fragments without spin. Its barriers differed from our DFT code's by a mean 0.004 eV (0.6% of their mean size), and by at most 0.03."], "outcome": "The top is a saddle that was converged on DFT's forces, with a negative curvature along its mode. DFT relaxations from its two sides gave the structures before and after it. Those could stop at 0.05 eV/Å, so either may be a shelf and no true minimum.", "top_above_the_reactants_eV": {"rev-vdW-DF2": 0.47, "r²SCAN+rVV10": 0.55, "optB88-vdW": 0.49, "RPBE": 0.42, "range": "0.13 eV, 27% of their mean size (0.08 eV without RPBE)"}, "reaction_energy_eV": {"rev-vdW-DF2": -0.65, "r²SCAN+rVV10": -0.56, "optB88-vdW": -0.62, "RPBE": -0.74, "range": "0.18 eV, 28% of their mean size (0.09 eV without RPBE)", "signs": "agree"}, "rates": {"about": "By transition-state theory, at kT/h over the highest in free energy of the top and the two sides, with no tunnelling, diffusion or count of equivalent paths. Where two fragments meet, a constant is per site, and is to be multiplied by both coverages. The adsorbate's atoms vibrate harmonically on a rigid slab, with imaginary modes and those under 50 cm⁻¹ raised to that, which understates the entropy of what is loosely bound.", "°C": [200, 300, 400], "forward": {"rev-vdW-DF2_zero_point_change_to_the_top_eV": -0.06, "rev-vdW-DF2_prefactor_over_the_top_at_300_°C_per_s": "1.3e+13", "log10_rate_constant_per_s": {"rev-vdW-DF2": [8.7, 9.5, 10.1], "r²SCAN+rVV10": [7.8, 8.8, 9.5], "optB88-vdW": [8.5, 9.4, 10.0], "RPBE": [9.2, 10.0, 10.5], "range": [1.4, 1.2, 1.0], "range_without_RPBE": [0.9, 0.7, 0.6]}}, "backward": {"rev-vdW-DF2_zero_point_change_to_the_top_eV": 0.03, "rev-vdW-DF2_prefactor_over_the_top_at_300_°C_per_s": "4.2e+12", "log10_rate_constant_per_s": {"rev-vdW-DF2": [0.4, 2.6, 4.1], "r²SCAN+rVV10": [0.5, 2.6, 4.1], "optB88-vdW": [0.5, 2.6, 4.1], "RPBE": [0.0, 2.2, 3.8], "range": [0.5, 0.4, 0.3], "range_without_RPBE": [0.1, 0.0, 0.0]}}}, "in_rev-vdW-DF2": {"apart": {"CCHCHCHCO*": "C to 3 Ni (×2); C to 1 Ni (×2); C to 2 Ni; O to 1 Ni", "CHCHCHC*": "C to 3 Ni (×2); C to 1 Ni (×2)", "CO*": "C to 3 Ni"}, "along_the_path": {"before": {"eV_against_the_top_on_the_structures_mesh": -0.46, "parting_C6–C8_Å": 1.46, "bonded": "C to 3 Ni (×2); C to 1 Ni (×2); C to 2 Ni; O to 1 Ni"}, "top": {"eV_against_the_top_on_the_structures_mesh": 0.0, "parting_C6–C8_Å": 1.85, "bonded": "C to 3 Ni (×2); C to 1 Ni (×2); C to 2 Ni"}, "after": {"eV_against_the_top_on_the_structures_mesh": -0.91, "parting_C6–C8_Å": 2.94, "bonded": "C to 3 Ni (×2); C to 1 Ni (×2); C to 2 Ni"}}, "at_the_top": {"bonds_to_the_slab_Å": {"C1–Ni(s)": [1.82, 1.85, 1.89], "C2–Ni(s)": [2.13], "C4–Ni(s)": [2.1], "C6–Ni(s)": [2.0, 2.01], "C8–Ni(s)": [1.93, 1.99, 2.1]}, "own_bonds_Å": {"C1–C2": 1.41, "C2–H3": 1.1, "C2–C4": 1.45, "C4–H5": 1.1, "C4–C6": 1.43, "C6–H7": 1.1, "C6–C8": 1.85, "C8–O9": 1.21}, "bader_charge_e": -0.99, "bader_charges_e": {"C1": -0.43, "C2": -0.06, "H3": 0.07, "C4": -0.07, "H5": 0.06, "C6": -0.26, "H7": 0.07, "C8": 0.68, "O9": -1.05}, "work_function_eV": {"clean": 5.33, "with_it": 4.95}, "d_band_centre_of_the_bonded_atoms_when_clean_eV": -1.46, "moment_of_the_cell_μB": {"clean": 41.45, "with_it": 38.81}, "largest_move_of_a_slab_atom_Å": 0.19, "wavenumbers_cm-1": "399i 138 146 203 232 261 326 340 387 426 492 503 536 705 761 810 911 931 1112 1159 1200 1324 1382 1635 2966 3022 3035", "structure_Å": "C1 0.00 0.00 1.20; C2 1.13 0.04 2.04; H3 1.29 0.86 2.73; C4 2.02 -1.11 2.16; H5 2.83 -0.98 2.89; C6 1.84 -2.45 1.69; H7 2.37 -3.20 2.30; C8 0.04 -2.82 1.49; O9 -0.53 -3.08 2.52; Ni(s) 1.29 0.76 0.04; Ni(s) -0.15 -1.45 0.06; Ni(s) -1.27 0.76 0.13; Ni(s) 2.56 -1.38 0.15; Ni(s) 1.21 -3.52 0.12; Ni(s) -1.28 -3.58 0.04"}}, "run_times": ["a search for a fragment's poses with the learned potential PET-MAD (73 atoms): 900 s on 16 vCPUs (Intel Xeon).", "a search for a step's saddles with the learned potential PET-MAD (73 atoms): 987 s on 16 vCPUs (AMD EPYC).", "rev-vdW-DF2 search for a saddle and its ends in our DFT code, with the learned potential PET-MAD choosing the steps, 2 runs (73 atoms): 846 to 1,219 s each on 16 vCPUs (AMD EPYC).", "rev-vdW-DF2 relaxation of a slab in our DFT code (64 atoms): 78 s on 16 vCPUs (AMD EPYC).", "rev-vdW-DF2 single point on a slab in our DFT code, with a search for lower electronic states, 3 runs (64 to 73 atoms): 145 to 269 s each on 16 vCPUs (AMD EPYC, Intel Xeon).", "r²SCAN+rVV10 single point on a slab in our DFT code, with a search for lower electronic states, 2 runs (64 to 73 atoms): 397 to 550 s each on 16 vCPUs (AMD EPYC, Intel Xeon).", "optB88-vdW single point on a slab in our DFT code, with a search for lower electronic states, 2 runs (64 to 73 atoms): 152 to 158 s each on 16 vCPUs (AMD EPYC).", "RPBE single point on a slab in our DFT code, with a search for lower electronic states, 2 runs (64 to 73 atoms): 173 to 316 s each on 16 vCPUs (Intel Xeon).", "searches for saddles and their ends with a learned potential, and not DFT (73 atoms): 20 s on one shared H100.", "rev-vdW-DF2 force constants of an adsorbate by finite differences in our DFT code, 2 runs (73 atoms): 437 to 673 s each on 16 vCPUs (AMD EPYC)."]}